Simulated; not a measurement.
{"formula": "Pb3(B3O7)(NO3)", "space_group": "Pnma", "property": "relaxed structure and ground state", "method": {"name": "r²SCAN0", "program": "dft", "in_general": "The crystal is relaxed with density functional theory in a plane-wave PAW code, using r²SCAN0, a hybrid of r²SCAN with a quarter of exact exchange, with spin. DFT starts from a learned potential's guess (PET-MAD or PET-OMat) where that lies near the starting structure, and from the starting structure too where the guess goes far. A few collinear magnetic orders are tried wherever a moment survives, and the relaxation keeps the starting symmetry unless such an order lowers it. All this is at 0 K, for perfectly ordered crystals, without zero-point energy, spin–orbit coupling, a Hubbard U or long-range dispersion forces. Here r²SCAN relaxes each crystal first and searches its magnetic orders. r²SCAN0 then relaxes it again on a coarser k-mesh, and its energy is corrected to the usual mesh by the change that r²SCAN shows between the two. In HSE06, where we tested it, that leaves an error of about 2 meV per atom in an insulator, and up to 20 in a metal. Where both functionals give a crystal no moments and a gap of over 0.15 eV, and r²SCAN shows that the coarser mesh displaces its structure, that is corrected in the same way.", "caveats": ["Spin–orbit coupling, which is left out, may narrow this gap. In our tests on 186 insulators with lead, pooled over methods from PBE and r²SCAN to hybrids and G₀W₀, it took 0.3 eV off the gap in the median, and up to 1.4."]}, "values": {"volume_Å3_per_atom": 13.42, "density_g_per_cm3": 6.03, "formation_energy_eV_per_atom": -1.734, "band_gap_eV": 5.57, "least_direct_gap_eV": 5.57, "magnetic_order": "none"}, "structure": {"cell": {"a": 10.327, "b": 7.914, "c": 11.165}, "sites": [["Pb", "4c", 0.2233, 0.25, 0.0384], ["Pb", "8d", 0.0837, 0.5203, 0.7656], ["B", "4c", 0.1555, 0.25, 0.3046], ["B", "8d", 0.1247, 0.0977, 0.4963], ["N", "4c", 0.3847, 0.25, 0.5884], ["O", "4c", 0.0458, 0.25, 0.222], ["O", "4c", 0.106, 0.25, 0.5549], ["O", "4c", 0.2761, 0.25, 0.2356], ["O", "4c", 0.3677, 0.25, 0.6977], ["O", "8d", 0.1048, 0.6144, 0.0335], ["O", "8d", 0.1225, 0.5459, 0.5621], ["O", "8d", 0.1517, 0.0956, 0.3773]], "relaxed_in": "r²SCAN0", "starting_structure": "a measured one from the Crystallography Open Database", "before_relaxation": {"space_group": "Pnma", "cell": {"a": 10.348, "b": 7.891, "c": 11.212}, "sites": [["Pb", "4c", 0.2237, 0.25, 0.0362], ["Pb", "8d", 0.0867, 0.5191, 0.7647], ["B", "4c", 0.1539, 0.25, 0.3043], ["B", "8d", 0.1232, 0.0974, 0.4963], ["N", "4c", 0.3838, 0.25, 0.5942], ["O", "4c", 0.0437, 0.25, 0.2223], ["O", "4c", 0.1002, 0.25, 0.5538], ["O", "4c", 0.2734, 0.25, 0.2332], ["O", "4c", 0.3616, 0.25, 0.7012], ["O", "8d", 0.1024, 0.6151, 0.0377], ["O", "8d", 0.1209, 0.5484, 0.561], ["O", "8d", 0.1527, 0.0952, 0.3767]]}}, "measured": ["Measured at an unlisted temperature: a = 10.348 Å, b = 7.891 Å and c = 11.212 Å (Song et al., Inorganic Chemistry, 2013; COD 4335616). The relaxed volume is 0.3% smaller. In the measured cell, the relaxed fractional coordinates put every atom within 0.08 Å of its measured place."], "notes_on_the_results": {"notes": ["Relaxed Pb₃(B₃O₇)(NO₃): space group Pnma, 68 atoms in the primitive cell, 13.42 Å³ per atom, 6.03 g/cm³", "Neighbours: Pb1 has 4 O (1 at 2.27, 2 at 2.28 and 1 at 2.75 Å) [distorted PbO₃ trigonal pyramid; 2 more O at 3.13 Å]. Pb2 has 4 O (3 at 2.26 to 2.35 and 1 at 2.97 Å) [distorted PbO₃ trigonal pyramid; 3 more O at 3.06 to 3.12 Å]. B1 has 4 O (2 at 1.46 and 2 at 1.47 Å). B2 has 3 O (1 at 1.35, 1 at 1.36 and 1 at 1.39 Å). N has 3 O (1 at 1.23 and 2 at 1.24 Å). O1 has 1 B at 1.46 Å and 3 Pb (2 at 2.26 and 1 at 2.75 Å). O2 has 2 B at 1.39 Å (121° apart). O3 has 1 B at 1.46 Å and 3 Pb (1 at 2.27 and 2 at 2.35 Å). O4 and O5 have 1 N at 1.23 to 1.24 Å. O6 has 1 B at 1.35 Å and 2 Pb at 2.28 and 2.32 Å. O7 has 2 B at 1.36 and 1.47 Å (122° apart) and 1 Pb at 2.97 Å. The shortest Pb–B distance is 3.05 Å and Pb–Pb 3.64 Å.", "Formation energy: −1.734 eV per atom, from fcc Pb (space group Fm-3m), α-rhombohedral B (space group R-3m), N₂ molecules and O₂ molecules.", "Magnetism: no moments.", "r²SCAN had relaxed the crystal to 13.62 Å³ per atom.", "Band gap (r²SCAN0): 5.57 eV, direct, at Γ. The conduction bands are as low at a point near k = (0, 0, 0.33), to within 0.01 eV. The nitrate ion also absorbs light near 4.1 eV, by an excitation within the ion, which a band gap leaves out (in water at 303 nm: Holliman et al., 2017, Sci. Rep. 7, 11105). Spin–orbit coupling, which is left out, may narrow this gap. In our tests on 186 insulators with lead, pooled over methods from PBE and r²SCAN to hybrids and G₀W₀, it took 0.3 eV off the gap in the median, and up to 1.4. On this structure r²SCAN's gap is 3.63 eV, and its least direct gap is 3.64 eV. Here k is in the reciprocal axes of the conventional cell."]}, "run_times": {"this_calculation": ["The learned potential PET-MAD, first guess at the structure, which DFT may not use (68 atoms): 22 s on 4 vCPUs (Intel Xeon).", "r²SCAN single point, 2 runs (68 atoms): 27 s (54 k-points) and 53 s (12 k-points, spin-polarised) on 16 vCPUs (Intel Xeon).", "r²SCAN single point (68 atoms, 4 k-points): 15 s on 4 vCPUs (AMD EPYC).", "r²SCAN relaxation, 2 runs (68 atoms): 22 s (54 k-points, 2 steps) and 40 s (12 k-points, 9 steps) on 16 vCPUs (AMD EPYC).", "r²SCAN0 relaxation (68 atoms, 4 k-points, 9 steps): 2.0 min on 32 vCPUs (AMD EPYC).", "r²SCAN single point with band energies, 2 runs (68 atoms, 12 k-points): 19 s (bands at 15 k-points) and 41 s (bands at 48 k-points) on 16 vCPUs (Intel Xeon).", "r²SCAN0 single point with band energies (68 atoms, 8 k-points, bands at 2 k-points): 43 s on 32 vCPUs (AMD EPYC).", "Together these used 2.4 vCPU-hours."]}}